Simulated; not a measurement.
{"defect": "N in place of O", "place": "3.0 Å into the amorphous InGaZnO₄ from interface 1, amorphous InGaZnO₄ under amorphous SiO₂", "stack": "amorphous SiO₂ on amorphous InGaZnO₄", "series": ["N on the O site in a stack of amorphous SiO₂ on amorphous InGaZnO₄, by its depth at interface 1, amorphous InGaZnO₄ under amorphous SiO₂"], "model": "The clean cell has 245 atoms and is 11.0 × 11.0 Å in the plane. It repeats 14 Å of amorphous InGaZnO₄ and 12 Å of amorphous SiO₂, with no vacuum. The periodic stack has 14 Å of amorphous InGaZnO₄ and 12 Å of amorphous SiO₂, with two abrupt interfaces and no hydrogen. Both glasses were melted and quenched together, with walls to keep their cations from mixing, on the learned potential NEP89, and then annealed on the learned potential PET-MAD, while a restraint kept the layers from polarising along the normal. This one was chosen from 8 that r²SCAN relaxed, by their energies, gaps, built-in fields and odd coordinations. r²SCAN aged it by keeping whichever of 644 local disturbances lowered it, and relaxed its atoms and its period at a fixed area. The disorder of so small a cell leaves a built-in field of about 0.6 V/nm in the amorphous SiO₂, in r²SCAN. It is one model of many possible local structures.", "method": "Plane-wave PAW DFT in our DFT code, with waves that fade out about a cutoff of 510 eV and end at 561, the one k-point (¼, ¼, ¼) and 0.01 eV of Gaussian smearing. The meta-GGA r²SCAN and the screened hybrid HSE06 each relaxed all the atoms, at a fixed lattice. The learned potential PET-MAD, which knows no charge, relaxed 52 starts near this site and proposed 20 forms. Rough neutral single points, and then the relaxed states' orbitals, suggested which charges could be stable with the Fermi level between about -0.3 and 2.9 eV on HSE06's scale below. No charge past ±4 was tried, nor past ±2 in a cell that differs from the clean one only by an O atom or an added H. This case is an exception, as its search went on to +6. r²SCAN relaxed the likeliest forms, and some that were built by rule, with the charge +5, +4, +3, +2, +1, 0 or −1. In each charge that it held, it also relaxed any new form among the lowest two that another learned potential found from those forms and 32 or more distortions. That search had two rounds, whose starts and forms are counted together, repeats included. The second had more and other distortions, and handed up to twice as many forms to r²SCAN. In the end, in the model of the images, one Gaussian and its dipole were replaced, unless that gave a lower energy, by three Gaussian charges of either sign, at the defect's centre and 4 Å above and below it, which add up to its own and are fitted to the far atoms' potential. The forms were then ranked again. HSE06 relaxed the lowest of them and further starts, with the charge +6, +5, +4, +3, +2, +1, 0 or −1. Each charge's lowest state was then solved again, in every functional, with a free spin and a search for lower electronic states. A charge counts only if it stays at the defect. Its periodic images are removed by this study's own solution of Komsa and Pasquarello's model, with a Gaussian charge and a fitted dipole between layers of calculated permittivity, lined up at the far atoms. As a check, HSE06 relaxed each state again in a cell of twice the area, without that search. A layer's band edges are calculated apart, in the same functional on a k-mesh, and lined up by the potential at its inner atoms. They are the bulk material's, and lack a thin layer's confinement, though a monolayer's are those of the lone sheet. A crystal's have r²SCAN's shift from spin–orbit coupling, which nothing else has, and a glass's lie in the tails of its bands. No energy has vibrations or temperature.", "known_errors": "Against 10 measured levels of dangling bonds at Si and SiC under SiO₂, HSE06 was 0.58 eV off on average (28% of the gap). That failed our check, as it did no better between like cases than predicting no change. On Si its +1/0 levels were on average 0.31 eV too low (28%), and its 0/−1 levels 0.13 eV too high (12%). On SiC those of a C adatom over a second-layer C, which may not be the measured centre, were 2.01 eV too high (62%). Against 46 measured levels of main-group defects in bulk crystals, placed in the middle of such stacks' channels, HSE06 gave a value for 43, and was 0.13 eV off on average (7% of the gap). That missed our marks, but beat predicting no change between like cases. Against 24 measured levels of transition metals placed likewise, HSE06 was 0.18 eV off on average (13% of the gap). That passed our check. Against 9 measured levels in insulators, which are less surely assigned, HSE06 gave a value for 7, and was 0.54 eV off on average (8% of the insulator's calculated gap), mostly too low. That missed our marks, but beat predicting no change between like cases. Against 36 measured valence offsets at insulators, HSE06 was 0.73 eV off on average (36% of their size), mostly too low. That missed our marks, but beat predicting no change between like cases. HSE06's isotropic hyperfine couplings were a median of 22% from 9 measured ones. That missed our marks, but beat predicting no change between like cases. This stack's HSE06 barrier for holes from amorphous InGaZnO₄ into amorphous SiO₂, as a mean over its interfaces, is 0.81 eV (51%) under one laboratory's measurement. A 4×4 k-mesh moved r²SCAN's formation energies of seven defects by up to 0.03 eV (about 1%) in a stack on Si that is 12 Å wide, and a Si vacancy's by 0.18 eV (about 5%) in one of 11 Å. The search for forms had one round unless the method says two, and it can miss a lower one, above all in a glass. After one round, a harder search put some charge over 0.1 eV lower in r²SCAN in 18 of 70 random defects, by 0.55 eV on average (19% of those formation energies) and up to 1.3. After two, a third round did so in 8 of 50 others, by 0.47 eV on average (23% of those formation energies) and up to 1.0. A state with fewer than two unpaired electrons had our DFT code's light search for lower electronic states, and its standard one lowered none of 180 such states. In 139 defects, VASP's r²SCAN levels on the same structures differed by 0.02 eV on average (0.8% of the first layer's HSE06 gap).", "notes": ["In HSE06 these atoms have left their sites in the clean stack, by up to 3.4 Å: in charge +5, N246, In30, Zn49 and O100; in charge +4 and +3, N246, Zn49 and O100; in charge +2 and +1, N246. The energies and levels of such a charge include that rearrangement.", "In charge +3 and 0 the atoms ended in different forms in HSE06 and r²SCAN, so part of their difference is one of structure.", "In HSE06's charge +5, +4 and +3 the stack has rebonded well beyond the defect, and an atom over 5 Å away has moved by over 1 Å. Its energy and levels include that rearrangement.", "A cell of twice the area moves HSE06's energy of charge +5 by +0.20 eV, so the values aren't converged to better than that.", "In a cell of twice the area, charge +5 and 0 relaxed to other bonds, which is part of its change there.", "In HSE06 the far atoms' potential fits the model of charge +5, +4 and +3 poorly, so its correction is less sure.", "A level within about 1 eV of an edge of amorphous InGaZnO₄ may be that of a carrier which the glass traps by itself, beside the defect.", "In charge +4 it lies 4.3 Å into the amorphous InGaZnO₄ from interface 1, amorphous InGaZnO₄ under amorphous SiO₂.", "In charge +3 it lies 4.5 Å into the amorphous InGaZnO₄ from interface 1, amorphous InGaZnO₄ under amorphous SiO₂.", "In charge +1 it lies 2.0 Å into the amorphous InGaZnO₄ from interface 1, amorphous InGaZnO₄ under amorphous SiO₂.", "In the cell of twice the area, the stack rearranged far from the defect in charge +4 and +3, so that gives no check."], "conventions": "Edges, levels and orbitals count from each functional's own valence edge of amorphous InGaZnO₄, where that layer comes nearest to the defect. A formation energy has the Fermi level there, and exchanges atoms with N₂ molecules and O₂ molecules. Atoms keep their numbers in the clean stack. The near atoms' places count from the defect's centre, with z across the layers. Each is at its periodic image nearest that, so a bond may cross the cell's edge. An IAO charge is an atom's charge in our DFT code's intrinsic atomic orbitals. A distortion includes any shift of whole layers against each other, which so small a cell can exaggerate.", "the_site_in_the_clean_stack_in_HSE06": {"atoms": [{"atom": "O178", "bonds_angstrom": ["Ga 1.897", "Zn 1.952", "Zn 2.115", "In 2.192"], "bond_angles_degrees": [94.6, 98.4, 100.6, 111.3, 127.1, 127.3], "iao_charge": -1.03}]}, "band_edges_eV": {"HSE06": {"amorphous InGaZnO₄": {"valence": 0.0, "conduction": 2.62}, "amorphous SiO₂": {"valence": -0.37, "conduction": 7.1}}, "HISS": {"amorphous InGaZnO₄": {"valence": 0.0, "conduction": 3.55}, "amorphous SiO₂": {"valence": -0.49, "conduction": 8.05}}, "TASK": {"amorphous InGaZnO₄": {"valence": 0.0, "conduction": 2.47}, "amorphous SiO₂": {"valence": -0.56, "conduction": 7.93}}, "r²SCAN": {"amorphous InGaZnO₄": {"valence": 0.0, "conduction": 1.51}, "amorphous SiO₂": {"valence": -0.37, "conduction": 5.99}}}, "lowest held charges as the Fermi level rises through the gap of amorphous InGaZnO₄": {"HSE06": ["+5", "+1", "−1"], "HISS": ["+5", "+1", "−1"], "TASK": ["+5", "+1", "−1"], "r²SCAN": ["+5", "+1", "−1"]}, "charge_transition_levels": [{"charges": "+5/+4", "eV": {"HSE06": 2.42, "HISS": 2.85, "TASK": 1.74, "r²SCAN": 1.33}, "against amorphous InGaZnO₄": {"in the gap": ["HSE06", "HISS", "TASK", "r²SCAN"]}, "in_HSE06": {"both_charges_can_be_the_lowest": false, "note": "The two charges differ in their bonds, so the distortion and any relaxation energy include that rebonding, which may have a barrier.", "from the edges of amorphous InGaZnO₄, eV": {"over_valence": 2.42, "under_conduction": 0.21}, "from the edges of amorphous SiO₂, eV": {"over_valence": 2.78, "under_conduction": 4.69}, "at the fixed atoms of charge +4": {"vertical_level_eV": -1.22, "relaxation_energy_eV": 3.64}}}, {"charges": "+5/+1", "eV": {"HSE06": 1.69, "HISS": 2.16, "TASK": 0.82, "r²SCAN": 0.75}, "against amorphous InGaZnO₄": {"in the gap": ["HSE06", "HISS", "TASK", "r²SCAN"]}, "in_HSE06": {"both_charges_can_be_the_lowest": true, "mass_weighted_distortion_angstrom_root_u": 43.9, "note": "The two charges differ in their bonds, so the distortion and any relaxation energy include that rebonding, which may have a barrier.", "from the edges of amorphous InGaZnO₄, eV": {"over_valence": 1.69, "under_conduction": 0.93}, "from the edges of amorphous SiO₂, eV": {"over_valence": 2.06, "under_conduction": 5.41}, "eV in a cell of twice the area": 1.64}}, {"charges": "+4/+3", "eV": {"HSE06": 1.4, "HISS": 1.98, "TASK": 0.55, "r²SCAN": 0.53}, "against amorphous InGaZnO₄": {"in the gap": ["HSE06", "HISS", "TASK", "r²SCAN"]}, "in_HSE06": {"both_charges_can_be_the_lowest": false, "note": "The two charges differ in their bonds, so the distortion and any relaxation energy include that rebonding, which may have a barrier.", "from the edges of amorphous InGaZnO₄, eV": {"over_valence": 1.4, "under_conduction": 1.23}, "from the edges of amorphous SiO₂, eV": {"over_valence": 1.77, "under_conduction": 5.71}, "at the fixed atoms of charge +3": {"vertical_level_eV": -0.02, "relaxation_energy_eV": 1.42}}}, {"charges": "+3/+2", "eV": {"HSE06": 1.87, "HISS": 2.31, "TASK": 0.68, "r²SCAN": 0.97}, "against amorphous InGaZnO₄": {"in the gap": ["HSE06", "HISS", "TASK", "r²SCAN"]}, "in_HSE06": {"both_charges_can_be_the_lowest": false, "note": "The two charges differ in their bonds, so the distortion and any relaxation energy include that rebonding, which may have a barrier.", "from the edges of amorphous InGaZnO₄, eV": {"over_valence": 1.87, "under_conduction": 0.76}, "from the edges of amorphous SiO₂, eV": {"over_valence": 2.24, "under_conduction": 5.24}}}, {"charges": "+2/+1", "eV": {"HSE06": 1.08, "HISS": 1.5, "TASK": 0.32, "r²SCAN": 0.16}, "against amorphous InGaZnO₄": {"in the gap": ["HSE06", "HISS", "TASK", "r²SCAN"]}, "in_HSE06": {"both_charges_can_be_the_lowest": false, "mass_weighted_distortion_angstrom_root_u": 21.4, "note": "The two charges differ in their bonds, so the distortion and any relaxation energy include that rebonding, which may have a barrier.", "from the edges of amorphous InGaZnO₄, eV": {"over_valence": 1.08, "under_conduction": 1.55}, "from the edges of amorphous SiO₂, eV": {"over_valence": 1.45, "under_conduction": 6.03}, "at the fixed atoms of charge +2": {"vertical_level_eV": 3.29, "relaxation_energy_eV": 2.21}, "eV in a cell of twice the area": 0.97}}, {"charges": "+1/0", "eV": {"HSE06": 2.53, "HISS": 3.03, "TASK": 1.26, "r²SCAN": 1.41}, "against amorphous InGaZnO₄": {"in the gap": ["HSE06", "HISS", "TASK", "r²SCAN"]}, "in_HSE06": {"both_charges_can_be_the_lowest": false, "mass_weighted_distortion_angstrom_root_u": 15.3, "note": "The two charges differ in their bonds, so the distortion and any relaxation energy include that rebonding, which may have a barrier.", "from the edges of amorphous InGaZnO₄, eV": {"over_valence": 2.53, "under_conduction": 0.09}, "from the edges of amorphous SiO₂, eV": {"over_valence": 2.9, "under_conduction": 4.57}, "at the fixed atoms of charge 0": {"vertical_level_eV": 0.1, "relaxation_energy_eV": 2.43}, "eV in a cell of twice the area": 2.55}}, {"charges": "+1/−1", "eV": {"HSE06": 2.17, "HISS": 2.68, "TASK": 1.13, "r²SCAN": 1.25}, "against amorphous InGaZnO₄": {"in the gap": ["HSE06", "HISS", "TASK", "r²SCAN"]}, "in_HSE06": {"both_charges_can_be_the_lowest": true, "mass_weighted_distortion_angstrom_root_u": 16.8, "note": "The two charges differ in their bonds, so the distortion and any relaxation energy include that rebonding, which may have a barrier.", "from the edges of amorphous InGaZnO₄, eV": {"over_valence": 2.17, "under_conduction": 0.45}, "from the edges of amorphous SiO₂, eV": {"over_valence": 2.54, "under_conduction": 4.93}, "eV in a cell of twice the area": 2.16}}, {"charges": "0/−1", "eV": {"HSE06": 1.81, "HISS": 2.34, "TASK": 0.99, "r²SCAN": 1.1}, "against amorphous InGaZnO₄": {"in the gap": ["HSE06", "HISS", "TASK", "r²SCAN"]}, "in_HSE06": {"both_charges_can_be_the_lowest": false, "mass_weighted_distortion_angstrom_root_u": 15.0, "note": "The two charges differ in their bonds, so the distortion and any relaxation energy include that rebonding, which may have a barrier.", "from the edges of amorphous InGaZnO₄, eV": {"over_valence": 1.81, "under_conduction": 0.82}, "from the edges of amorphous SiO₂, eV": {"over_valence": 2.18, "under_conduction": 5.3}, "at the fixed atoms of charge 0": {"vertical_level_eV": 3.67, "relaxation_energy_eV": 1.87}, "at the fixed atoms of charge −1": {"vertical_level_eV": 0.76, "relaxation_energy_eV": 1.05}, "eV in a cell of twice the area": 1.78}}], "U = E(q+1) + E(q−1) − 2E(q), in eV, by q": {"+4": {"HSE06": -1.02, "HISS": -0.87, "TASK": -1.2, "r²SCAN": -0.8}, "+3": {"HSE06": 0.47, "HISS": 0.33, "TASK": 0.13, "r²SCAN": 0.44}, "+2": {"HSE06": -0.79, "HISS": -0.8, "TASK": -0.36, "r²SCAN": -0.81}, "+1": {"HSE06": 1.45, "HISS": 1.52, "TASK": 0.95, "r²SCAN": 1.24}, "0": {"HSE06": -0.72, "HISS": -0.69, "TASK": -0.27, "r²SCAN": -0.31}}, "charge_states": [{"charge": "+5", "formation_energy_eV": {"HSE06": -4.42, "HISS": -6.66, "r²SCAN": 0.35}, "in_HSE06": {"net_spin_moment_mu_B": 0, "atoms": [{"atom": "N246", "bonds_angstrom": {"O203": 1.218, "O226": 1.263}, "bond_angles_degrees": [115.1], "iao_charge": 0.34}, {"atom": "Ga2", "bonds_angstrom": {"O181": 1.846, "O102": 1.862, "O242": 1.867, "O119": 2.044, "O108": 2.105}, "iao_charge": 1.07, "iao_charge_in_the_clean_stack": 1.09}, {"atom": "O100", "bonds_angstrom": {"Ga20": 1.825, "Zn41": 1.982, "In24": 2.119}, "bond_angles_degrees": [110.7, 118.2, 125.7], "iao_charge": -0.93, "iao_charge_in_the_clean_stack": -0.9}, {"atom": "Ga5", "bonds_angstrom": {"O72": 1.845, "O224": 1.848, "O221": 1.884, "O69": 1.941}, "bond_angles_degrees": [86.9, 98.9, 104.9, 113.9, 121.0, 125.2], "iao_charge": 1.12, "iao_charge_in_the_clean_stack": 1.07}, {"atom": "O203", "bonds_angstrom": {"N246": 1.218}, "iao_charge": -0.32, "iao_charge_in_the_clean_stack": -0.91}, {"atom": "Ga6", "bonds_angstrom": {"O198": 1.907, "O204": 1.912, "O115": 1.948, "O81": 1.977, "O213": 2.24}, "iao_charge": 1.13, "iao_charge_in_the_clean_stack": 1.11}, {"atom": "O201", "bonds_angstrom": {"Ga12": 1.844, "Zn57": 1.954, "Zn51": 1.996}, "bond_angles_degrees": [82.7, 108.1, 114.2], "iao_charge": -1.07, "iao_charge_in_the_clean_stack": -1.05}, {"atom": "Ga9", "bonds_angstrom": {"O188": 1.847, "O231": 1.936, "O79": 1.948, "O121": 2.007, "O221": 2.019}, "iao_charge": 1.07, "iao_charge_in_the_clean_stack": 1.08}], "new_bonds_angstrom": {"Ga2–O119": 2.04, "Ga9–O231": 1.94, "Ga10–O122": 1.98, "Ga20–O242": 1.87, "In24–O100": 2.12, "In25–O221": 2.36, "In26–O234": 2.24, "In29–O211": 2.18, "In30–O86": 2.21, "In30–O184": 2.13, "In32–O65": 2.22, "In37–O130": 2.29, "Zn41–O100": 1.98, "Zn49–O61": 2.03, "Zn49–O107": 2.03, "Zn49–O123": 2.16, "Zn49–O176": 2.12, "Zn49–O202": 2.03, "Zn51–O92": 2.1, "Zn53–O123": 2.04, "Zn54–O108": 2.03, "O203–N246": 1.22, "O226–N246": 1.26}, "broken_bonds_angstrom": {"Ga2–O100": 4.02, "Ga5–O203": 2.78, "Ga6–O201": 2.59, "Ga9–O203": 2.85, "Ga10–O242": 2.35, "Ga12–O111": 3.03, "Ga13–O100": 4.75, "Ga20–O226": 3.25, "In25–O184": 3.28, "In27–O221": 3.14, "In29–O119": 4.2, "In29–O122": 3.26, "In30–O123": 3.8, "In30–O176": 4.45, "In30–O202": 3.08, "In31–O234": 2.98, "In32–O237": 3.01, "In35–O119": 3.45, "Zn49–O100": 5.11, "Zn49–O203": 3.24, "Zn49–O226": 3.32, "Zn51–O122": 3.62, "Zn54–O61": 3.94, "Zn60–O62": 2.65}, "largest_move_of_a_host_atom_angstrom": {"within 5 Å": 3.46, "beyond": 2.18}, "localised_orbitals": [{"eV": 3.38, "spin": "both", "filling": 0.0, "share_on_the_near_atoms": 0.77, "largest_shares": {"N246": 0.34, "O203": 0.17, "O226": 0.13}}], "included_correction_for_periodic_images_eV": 2.49, "near_atoms_angstrom": {"O100": [-0.76, -1.11, -1.23], "In24": [-0.92, 0.97, -1.6], "Ga11": [1.81, 0.98, 0.61], "Zn41": [-1.08, -1.77, 0.61], "O205": [1.19, 1.43, -1.12], "O176": [1.27, -0.1, 2.02], "O209": [-1.57, 2.04, 0.19], "N246": [1.79, -1.89, -0.37], "O226": [0.88, -2.6, 0.14], "O85": [-2.85, -0.82, 0.52], "Si147": [-0.04, -0.2, 3.02], "O66": [-0.92, 1.13, 2.67], "O223": [-0.78, -1.59, 2.54], "In36": [-2.84, 1.1, 1.59], "O61": [3.4, 0.22, 0.63], "O65": [1.71, 2.78, 1.22], "Ga20": [-1.07, -2.44, -2.45], "O108": [0.05, 0.5, -3.65], "O203": [2.75, -2.5, -0.81], "Zn49": [3.11, -1.14, 2.1], "O224": [3.2, -1.04, -3.11], "O242": [-1.25, -2.08, -4.28], "Ga2": [-0.13, -0.9, -5.2], "O72": [-5.27, -0.68, -1.15], "Ga5": [4.82, -1.63, -2.44], "O102": [1.72, -1.03, -5.33], "O79": [2.05, -5.41, -1.31], "O121": [3.07, -3.98, -3.25], "O181": [-0.8, 0.58, -6.08], "O69": [-4.86, -0.99, -3.71], "O221": [5.16, -3.37, -1.81], "Ga9": [3.9, -4.95, -1.71], "O188": [4.58, -5.33, -0.03], "O119": [-0.31, -2.18, -6.79], "Zn57": [0.58, 1.37, -7.16], "O231": [4.76, 4.86, -2.96], "Ga12": [-0.69, 4.17, -7.02], "O204": [-3.11, 1.76, -7.84], "O201": [0.07, 2.96, -8.18], "Zn51": [2.05, 3.14, -8.38], "O115": [-2.37, 4.42, -7.81], "Ga6": [-2.34, 2.96, -9.1], "O198": [-1.59, 1.71, -10.33], "O81": [-4.19, 3.3, -9.73], "O213": [-1.2, 4.58, -10.15]}}, "change of HSE06's formation energy in a cell of twice the area, eV": 0.2, "higher_forms_without_the_electronic_search": {"r²SCAN": [{"eV_higher": 0.11, "net_spin_moment_mu_B": 0, "new_bonds_angstrom": {"Ga2–O119": 2.03, "Ga9–O231": 1.96, "Ga10–O122": 1.98, "In24–O100": 2.15, "In26–O234": 2.2, "In29–O211": 2.18, "In30–O86": 2.23, "In30–O184": 2.16, "Zn41–O100": 1.94, "Zn41–O196": 2.19, "Zn49–O61": 2.03, "Zn49–O107": 2.02, "Zn49–O123": 2.15, "Zn49–O176": 2.06, "Zn49–O202": 2.03, "Zn51–O92": 2.08, "Zn53–O123": 2.05, "Zn54–O108": 2.03, "O203–N246": 1.29, "O226–N246": 1.23}, "broken_bonds_angstrom": {"Ga2–O100": 4.09, "Ga5–O203": 2.34, "Ga6–O201": 2.5, "Ga9–O203": 2.67, "Ga10–O242": 2.39, "Ga12–O111": 2.91, "Ga13–O100": 4.77, "Ga20–O226": 3.35, "In25–O184": 2.97, "In27–O221": 2.81, "In29–O119": 4.16, "In29–O122": 3.19, "In30–O123": 3.7, "In30–O176": 4.43, "In30–O202": 2.81, "In31–O234": 2.95, "In35–O119": 3.48, "Zn41–O226": 2.7, "Zn49–O100": 4.93, "Zn49–O203": 3.27, "Zn49–O226": 3.2, "Zn51–O122": 3.61, "Zn54–O61": 3.78, "Zn56–O194": 2.36}}, {"eV_higher": 0.61, "net_spin_moment_mu_B": 0, "new_bonds_angstrom": {"Ga2–O119": 2.03, "Ga9–O231": 1.95, "Ga10–O122": 1.96, "In26–O234": 2.44, "In29–O211": 2.18, "In30–O86": 2.22, "In30–O184": 2.15, "Zn41–O196": 2.13, "Zn49–O61": 2.07, "Zn49–O107": 2.05, "Zn49–O123": 2.14, "Zn49–O176": 2.05, "Zn49–O202": 2.02, "Zn51–O92": 2.07, "Zn53–O123": 2.05, "Zn54–O100": 2.2, "Zn54–O108": 2.04, "O100–N246": 1.22, "O203–N246": 1.3}, "broken_bonds_angstrom": {"Ga2–O100": 3.95, "Ga6–O201": 2.38, "Ga9–O203": 2.98, "Ga10–O242": 2.51, "Ga12–O111": 2.78, "Ga13–O100": 3.4, "Ga20–O100": 3.45, "In25–O184": 3.24, "In27–O221": 3.06, "In29–O119": 4.17, "In29–O122": 3.14, "In30–O123": 3.78, "In30–O176": 4.41, "In30–O202": 3.15, "In35–O119": 3.56, "Zn49–O100": 3.87, "Zn49–O203": 3.26, "Zn49–O226": 4.57, "Zn50–O114": 2.54, "Zn51–O122": 3.58, "Zn54–O61": 4.07, "Zn54–O205": 2.9, "Zn56–O194": 2.37}}, {"eV_higher": 1.39, "net_spin_moment_mu_B": 0, "new_bonds_angstrom": {"Ga2–O119": 1.99, "Ga10–O122": 1.94, "In24–O100": 2.45, "In26–O234": 2.18, "In29–O211": 2.19, "In30–O86": 2.24, "In30–O184": 2.17, "Zn41–O100": 2.2, "Zn41–O196": 1.99, "Zn49–O61": 2.05, "Zn49–O107": 2.04, "Zn49–O123": 2.12, "Zn49–O176": 2.03, "Zn49–O202": 2.03, "Zn51–O92": 2.05, "Zn53–O123": 2.02, "Zn54–O108": 1.97, "O100–N246": 1.42, "O226–N246": 1.17}, "broken_bonds_angstrom": {"Ga2–O100": 4.25, "Ga6–O201": 2.64, "Ga10–O242": 2.61, "Ga12–O111": 3.03, "Ga13–O100": 4.75, "Ga20–O226": 3.36, "In25–O184": 2.87, "In26–O226": 2.53, "In29–O119": 4.15, "In29–O122": 3.18, "In30–O123": 3.68, "In30–O176": 4.4, "In30–O202": 2.7, "In31–O234": 3.3, "In35–O119": 3.5, "Zn41–O226": 2.76, "Zn49–O100": 4.66, "Zn49–O203": 3.46, "Zn49–O226": 3.15, "Zn50–O114": 2.71, "Zn51–O122": 3.6, "Zn54–O61": 3.88, "Zn54–O205": 2.67}}]}}, {"charge": "+4", "formation_energy_eV": {"HSE06": -2.0, "HISS": -3.81, "r²SCAN": 1.68}, "in_HSE06": {"net_spin_moment_mu_B": 1, "atoms": [{"atom": "N246", "bonds_angstrom": {"O100": 1.305, "O226": 1.334, "Ga20": 2.017}, "bond_angles_degrees": [108.5, 115.3, 116.1], "iao_charge": 0.14}, {"atom": "Ga2", "bonds_angstrom": {"O181": 1.852, "O102": 1.856, "O242": 1.885, "O119": 2.05, "O108": 2.073}, "iao_charge": 1.07, "iao_charge_in_the_clean_stack": 1.09}, {"atom": "O100", "bonds_angstrom": {"N246": 1.305, "Zn41": 2.12, "In24": 2.227}, "bond_angles_degrees": [98.6, 124.8, 131.5], "iao_charge": -0.5, "iao_charge_in_the_clean_stack": -0.9}, {"atom": "Ga6", "bonds_angstrom": {"O198": 1.9, "O204": 1.903, "O115": 1.93, "O81": 1.982, "O213": 2.287}, "iao_charge": 1.13, "iao_charge_in_the_clean_stack": 1.11}, {"atom": "O201", "bonds_angstrom": {"Ga12": 1.849, "Zn57": 1.957, "Zn51": 1.999}, "bond_angles_degrees": [82.2, 107.5, 111.8], "iao_charge": -1.08, "iao_charge_in_the_clean_stack": -1.05}, {"atom": "Ga10", "bonds_angstrom": {"O111": 1.799, "O119": 1.813, "O122": 1.954, "O74": 1.956}, "bond_angles_degrees": [92.0, 94.6, 101.4, 103.9, 105.2, 148.0], "iao_charge": 1.07, "iao_charge_in_the_clean_stack": 1.07}, {"atom": "O242", "bonds_angstrom": {"Ga20": 1.819, "Ga2": 1.885, "Zn46": 2.03}, "bond_angles_degrees": [100.2, 125.9, 127.1], "iao_charge": -0.86, "iao_charge_in_the_clean_stack": -0.88}, {"atom": "Ga12", "bonds_angstrom": {"O201": 1.849, "O140": 1.854, "O122": 1.862, "O115": 1.883}, "bond_angles_degrees": [100.4, 102.2, 105.4, 113.7, 116.4, 117.8], "iao_charge": 1.05, "iao_charge_in_the_clean_stack": 1.01}], "new_bonds_angstrom": {"Ga2–O119": 2.05, "Ga10–O122": 1.95, "Ga20–O242": 1.82, "Ga20–N246": 2.02, "In24–O100": 2.23, "In26–O234": 2.4, "In29–O211": 2.19, "In30–O184": 2.17, "Zn41–O100": 2.12, "Zn41–O196": 2.03, "Zn49–O61": 1.98, "Zn49–O202": 1.99, "Zn51–O92": 2.08, "Zn53–O123": 2.08, "Zn54–O108": 2.02, "O100–N246": 1.3, "O226–N246": 1.33}, "broken_bonds_angstrom": {"Ga2–O100": 4.53, "Ga6–O201": 2.6, "Ga10–O242": 2.45, "Ga12–O111": 2.89, "Ga13–O100": 5.05, "Ga20–O100": 2.83, "Ga20–O226": 2.87, "In29–O119": 4.16, "In29–O122": 3.21, "In30–O176": 3.63, "In35–O119": 3.49, "Zn41–O226": 2.59, "Zn49–O100": 3.16, "Zn50–O114": 2.61, "Zn51–O122": 3.56, "Zn54–O61": 3.32, "Zn54–O205": 2.36}, "largest_move_of_a_host_atom_angstrom": {"within 5 Å": 2.82, "beyond": 1.24}, "hirshfeld_spins": {"N246": 0.51, "O100": 0.22, "O226": 0.13}, "hyperfine_couplings_MHz": [{"atom": "In26", "isotope": "In-115", "isotropic": 124.2, "principal_values": [118.6, 119.0, 134.9]}, {"atom": "N246", "isotope": "N-14", "isotropic": 51.5, "principal_values": [15.8, 16.8, 121.9]}, {"atom": "O100", "isotope": "O-17", "isotropic": -25.4, "principal_values": [-106.7, 14.0, 16.4]}, {"atom": "Ga20", "isotope": "Ga-69", "isotropic": 79.9, "principal_values": [66.6, 68.4, 104.7]}], "localised_orbitals": [{"eV": -0.53, "spin": "up", "filling": 1.0, "share_on_the_near_atoms": 0.83, "largest_shares": {"N246": 0.34, "O100": 0.2, "O226": 0.16}}, {"eV": 2.57, "spin": "down", "filling": 0.0, "share_on_the_near_atoms": 0.76, "largest_shares": {"N246": 0.38, "O100": 0.15, "O226": 0.09}}], "included_correction_for_periodic_images_eV": 1.4, "near_atoms_angstrom": {"O100": [-0.5, -0.85, -0.68], "Ga11": [1.8, 1.1, 0.58], "In24": [-0.98, 1.13, -1.59], "O205": [1.08, 1.55, -1.13], "O176": [1.23, -0.15, 1.83], "N246": [0.07, -1.83, -1.31], "Zn41": [-1.46, -1.95, 0.86], "O226": [0.7, -2.59, -0.41], "O209": [-1.78, 2.16, 0.12], "Zn49": [2.32, -1.69, 0.47], "O66": [-0.92, 1.15, 2.51], "Si147": [-0.02, -0.17, 2.92], "O85": [-2.93, -0.77, 0.53], "O223": [-0.76, -1.61, 2.6], "O61": [3.16, 0.05, 0.03], "In36": [-2.95, 1.19, 1.53], "O65": [1.71, 2.84, 1.21], "O108": [0.09, 0.38, -3.64], "Ga20": [-1.1, -2.81, -2.63], "O242": [-1.29, -2.15, -4.31], "Ga2": [-0.1, -0.98, -5.19], "O102": [1.75, -1.16, -5.32], "Zn46": [-3.31, -2.2, -4.49], "O181": [-0.71, 0.5, -6.11], "O74": [1.15, -3.84, -4.82], "O140": [-0.5, 3.31, -5.36], "Ga10": [-0.47, -3.81, -5.91], "O119": [-0.28, -2.24, -6.79], "O111": [-1.56, -4.98, -5.09], "Zn57": [0.66, 1.31, -7.17], "Ga12": [-0.58, 4.12, -7.03], "O204": [-3.07, 1.7, -7.84], "O201": [0.15, 2.9, -8.21], "O122": [0.16, -5.18, -7.16], "Zn51": [2.13, 3.1, -8.36], "O115": [-2.28, 4.37, -7.8], "Ga6": [-2.3, 2.92, -9.08], "O198": [-1.56, 1.69, -10.32], "O81": [-4.15, 3.28, -9.7], "O213": [-1.15, 4.57, -10.16]}}, "higher_forms_without_the_electronic_search": {"HSE06": [{"eV_higher": 0.05, "net_spin_moment_mu_B": 1, "new_bonds_angstrom": {"Ga2–O119": 2.02, "Ga10–O122": 1.96, "Ga20–O242": 1.83, "In24–O100": 2.29, "In26–O234": 2.22, "In29–O211": 2.19, "In30–O86": 2.26, "In30–O184": 2.13, "Zn41–O196": 2.08, "Zn49–O61": 2.03, "Zn49–O107": 2.08, "Zn49–O123": 2.16, "Zn49–O176": 2.03, "Zn49–O202": 2.02, "Zn51–O92": 2.07, "Zn53–O123": 2.05, "Zn54–O108": 1.96, "O100–N246": 1.41, "O226–N246": 1.31}, "broken_bonds_angstrom": {"Ga2–O100": 3.94, "Ga6–O201": 2.73, "Ga10–O242": 2.52, "Ga12–O111": 2.99, "Ga13–O100": 4.57, "Ga20–O226": 3.14, "In24–O108": 2.63, "In25–O184": 2.94, "In29–O119": 4.15, "In29–O122": 3.2, "In30–O123": 3.64, "In30–O176": 4.4, "In30–O202": 2.69, "In31–O234": 3.16, "In35–O119": 3.48, "Zn49–O100": 4.82, "Zn49–O203": 3.43, "Zn49–O226": 3.36, "Zn50–O114": 2.8, "Zn51–O122": 3.6, "Zn54–O61": 3.97, "Zn54–O205": 2.77}}, {"eV_higher": 0.08, "net_spin_moment_mu_B": 1, "new_bonds_angstrom": {"Ga2–O119": 2.05, "Ga10–O122": 1.96, "Ga20–O242": 1.82, "In24–O100": 2.37, "In26–O234": 2.23, "In29–O211": 2.19, "In30–O86": 2.4, "In30–O184": 2.18, "Zn41–O196": 2.06, "Zn49–O61": 2.01, "Zn49–O176": 2.12, "Zn49–O202": 1.97, "Zn51–O92": 2.08, "Zn53–O123": 2.01, "Zn54–O108": 2.03, "O100–N246": 1.36, "O226–N246": 1.34}, "broken_bonds_angstrom": {"Ga2–O100": 3.86, "Ga5–O69": 2.59, "Ga6–O201": 2.69, "Ga10–O242": 2.44, "Ga12–O111": 3.03, "Ga13–O100": 4.44, "Ga20–O226": 3.19, "In29–O119": 4.17, "In29–O122": 3.2, "In30–O123": 3.47, "In30–O176": 4.25, "In31–O234": 2.98, "In33–O115": 2.65, "In35–O119": 3.46, "Zn49–O100": 3.7, "Zn50–O114": 2.6, "Zn51–O122": 3.62, "Zn54–O61": 3.41}}, {"eV_higher": 0.12, "net_spin_moment_mu_B": 1, "new_bonds_angstrom": {"Ga2–O119": 2.05, "Ga10–O122": 1.96, "Ga20–O242": 1.83, "In24–O100": 2.41, "In26–O234": 2.26, "In29–O211": 2.19, "In30–O86": 2.41, "In30–O184": 2.18, "Zn41–O196": 2.01, "Zn41–N246": 1.97, "Zn49–O61": 2.01, "Zn49–O176": 2.15, "Zn49–O202": 1.98, "Zn51–O92": 2.08, "Zn53–O123": 1.97, "Zn54–O108": 2.03, "O100–N246": 1.35, "O226–N246": 1.3}, "broken_bonds_angstrom": {"Ga2–O100": 3.64, "Ga5–O69": 2.67, "Ga6–O201": 2.68, "Ga10–O242": 2.39, "Ga12–O111": 2.99, "Ga13–O100": 4.09, "Ga20–O226": 3.08, "In29–O119": 4.18, "In29–O122": 3.22, "In30–O123": 3.45, "In30–O176": 4.21, "In31–O234": 2.81, "In35–O119": 3.46, "Zn41–O226": 2.77, "Zn49–O100": 3.59, "Zn50–O114": 2.54, "Zn51–O122": 3.62, "Zn54–O61": 3.35, "Zn59–O117": 2.46}}], "r²SCAN": [{"eV_higher": 0.13, "net_spin_moment_mu_B": 1, "new_bonds_angstrom": {"Ga2–O119": 2.05, "Ga9–O231": 2.24, "Ga10–O122": 1.97, "In24–O100": 2.38, "In26–O234": 2.29, "In29–O211": 2.19, "In30–O86": 2.42, "In30–O184": 2.21, "Zn41–O196": 1.99, "Zn41–N246": 1.98, "Zn49–O61": 2.0, "Zn49–O176": 2.16, "Zn49–O202": 1.98, "Zn51–O92": 2.09, "Zn53–O123": 1.98, "Zn54–O108": 2.08, "O100–N246": 1.37, "O226–N246": 1.32}, "broken_bonds_angstrom": {"Ga2–O100": 3.61, "Ga5–O69": 2.84, "Ga6–O201": 2.57, "Ga10–O242": 2.35, "Ga12–O111": 2.87, "Ga13–O100": 4.03, "Ga20–O226": 3.06, "In29–O119": 4.19, "In29–O122": 3.22, "In30–O123": 3.43, "In30–O176": 4.16, "In31–O234": 2.58, "In35–O119": 3.48, "Zn41–O226": 2.78, "Zn49–O100": 3.6, "Zn51–O122": 3.6, "Zn54–O61": 3.31, "Zn56–O194": 2.37, "Zn59–O117": 2.43}}, {"eV_higher": 0.16, "net_spin_moment_mu_B": 1, "new_bonds_angstrom": {"Ga2–O119": 1.99, "Ga10–O122": 1.97, "In24–O100": 2.35, "In26–O234": 2.29, "In29–O211": 2.19, "Zn41–O196": 2.01, "Zn49–O61": 1.92, "Zn49–O224": 2.07, "Zn49–N246": 1.93, "Zn51–O92": 2.05, "Zn53–O123": 2.21, "Zn54–O102": 2.3, "Zn54–O108": 1.94, "O100–N246": 1.36, "O226–N246": 1.3}, "broken_bonds_angstrom": {"Ga2–O100": 3.78, "Ga6–O201": 2.7, "Ga10–O242": 2.39, "Ga12–O111": 2.95, "Ga13–O100": 4.35, "Ga20–O226": 3.11, "In22–O209": 2.87, "In24–O108": 2.71, "In29–O119": 4.18, "In29–O122": 3.2, "In31–O234": 3.11, "In35–O119": 3.4, "Zn49–O100": 2.97, "Zn49–O226": 2.81, "Zn50–O114": 2.89, "Zn51–O122": 3.6, "Zn54–O61": 3.74, "Zn54–O205": 3.27}}, {"eV_higher": 0.21, "net_spin_moment_mu_B": 1, "new_bonds_angstrom": {"Ga2–O119": 2.02, "Ga10–O122": 1.97, "In24–O100": 2.28, "In26–O234": 2.22, "In29–O211": 2.2, "In30–O86": 2.27, "In30–O184": 2.16, "Zn41–O196": 2.08, "Zn49–O61": 2.03, "Zn49–O107": 2.07, "Zn49–O123": 2.18, "Zn49–O176": 2.02, "Zn49–O202": 2.01, "Zn51–O92": 2.06, "Zn53–O123": 2.06, "Zn54–O108": 2.0, "O100–N246": 1.47, "O226–N246": 1.3}, "broken_bonds_angstrom": {"Ga2–O100": 3.97, "Ga6–O201": 2.65, "Ga10–O242": 2.48, "Ga12–O111": 2.97, "Ga13–O100": 4.55, "Ga20–O226": 3.2, "In25–O184": 2.82, "In29–O119": 4.16, "In29–O122": 3.16, "In30–O123": 3.61, "In30–O176": 4.4, "In31–O234": 3.06, "In35–O119": 3.48, "Zn49–O100": 4.77, "Zn49–O203": 3.35, "Zn49–O226": 3.27, "Zn50–O114": 2.62, "Zn51–O122": 3.62, "Zn54–O61": 3.74, "Zn54–O205": 2.35, "Zn56–O194": 2.37}}, {"eV_higher": 0.28, "net_spin_moment_mu_B": 1, "new_bonds_angstrom": {"Ga2–O119": 2.04, "Ga10–O122": 1.98, "In29–O211": 2.19, "In30–O184": 2.19, "Zn41–O196": 2.02, "Zn49–O61": 1.97, "Zn49–O202": 2.0, "Zn49–N246": 2.03, "Zn51–O92": 2.09, "Zn52–O179": 2.29, "Zn53–O123": 2.12, "Zn54–O108": 2.02, "O100–N246": 1.32, "O226–N246": 1.37}, "broken_bonds_angstrom": {"Ga2–O100": 3.14, "Ga10–O242": 2.33, "Ga12–O111": 2.62, "Ga13–O100": 2.88, "Ga20–O226": 2.32, "In29–O119": 4.16, "In29–O122": 3.14, "In30–O176": 3.59, "In35–O119": 3.46, "Zn49–O100": 3.09, "Zn49–O226": 2.84, "Zn50–O114": 2.49, "Zn51–O122": 3.55, "Zn54–O61": 3.47, "Zn54–O205": 2.56}}, {"eV_higher": 0.54, "net_spin_moment_mu_B": 1, "new_bonds_angstrom": {"Ga2–O119": 2.05, "Ga10–O122": 1.99, "In29–O211": 2.19, "Zn41–O196": 2.02, "Zn49–O61": 1.89, "Zn49–O224": 2.15, "Zn49–N246": 1.94, "Zn51–O92": 2.11, "Zn52–O179": 2.29, "Zn53–O123": 2.23, "Zn54–O102": 2.21, "Zn54–O108": 1.99, "O100–N246": 1.33, "O226–N246": 1.34}, "broken_bonds_angstrom": {"Ga2–O100": 2.93, "Ga13–O100": 2.79, "Ga20–O226": 2.57, "In22–O209": 2.87, "In29–O119": 4.15, "In29–O122": 3.02, "In34–O185": 2.63, "In35–O119": 3.34, "Zn49–O100": 2.69, "Zn49–O226": 2.99, "Zn50–O114": 2.74, "Zn51–O122": 3.48, "Zn54–O61": 3.72, "Zn54–O205": 3.17}}, {"eV_higher": 2.41, "net_spin_moment_mu_B": 1, "new_bonds_angstrom": {"Ga9–O231": 2.2, "In26–O234": 2.32, "In28–O212": 2.3, "Zn41–O196": 1.99, "Zn49–O61": 2.0, "Zn49–O224": 2.01, "Zn49–N246": 1.96, "Zn53–O123": 2.17, "Zn54–O108": 2.07, "O226–N246": 1.26}, "broken_bonds_angstrom": {"Ga20–O226": 2.48, "In28–O223": 2.69, "Zn44–O89": 2.91, "Zn49–O100": 2.61, "Zn49–O226": 2.84, "Zn54–O61": 3.03, "Zn60–O62": 2.63}}]}}, {"charge": "+3", "formation_energy_eV": {"HSE06": -0.6, "HISS": -1.83, "r²SCAN": 2.22}, "in_HSE06": {"net_spin_moment_mu_B": 0, "atoms": [{"atom": "N246", "bonds_angstrom": {"O100": 1.414, "O226": 1.442, "Ga20": 1.933}, "bond_angles_degrees": [99.8, 100.7, 107.5], "iao_charge": -0.17}, {"atom": "Ga2", "bonds_angstrom": {"O181": 1.845, "O102": 1.85, "O242": 1.892, "O108": 2.055, "O119": 2.093}, "iao_charge": 1.07, "iao_charge_in_the_clean_stack": 1.09}, {"atom": "O100", "bonds_angstrom": {"N246": 1.414, "Zn41": 1.994, "In24": 2.105}, "bond_angles_degrees": [103.4, 121.3, 135.3], "iao_charge": -0.63, "iao_charge_in_the_clean_stack": -0.9}, {"atom": "Ga6", "bonds_angstrom": {"O204": 1.909, "O198": 1.914, "O201": 1.964, "O115": 1.984, "O213": 2.125}, "iao_charge": 1.11, "iao_charge_in_the_clean_stack": 1.11}, {"atom": "O81", "bonds_angstrom": {"Si156": 1.597, "In23": 2.048}, "bond_angles_degrees": [117.4], "iao_charge": -0.91, "iao_charge_in_the_clean_stack": -0.86}, {"atom": "Ga13", "bonds_angstrom": {"O224": 1.885, "O102": 1.889, "O89": 1.915, "O121": 1.934, "O74": 2.107}, "iao_charge": 1.08, "iao_charge_in_the_clean_stack": 1.07}, {"atom": "Ga20", "bonds_angstrom": {"O73": 1.84, "O234": 1.852, "O242": 1.867, "N246": 1.933}, "bond_angles_degrees": [99.7, 101.4, 110.5, 112.1, 113.0, 120.4], "iao_charge": 1.02, "iao_charge_in_the_clean_stack": 1.06}, {"atom": "O226", "bonds_angstrom": {"N246": 1.442, "Zn49": 1.959, "In26": 2.161, "Zn41": 2.295}, "bond_angles_degrees": [89.4, 91.1, 102.6, 118.4, 120.5, 130.0], "iao_charge": -0.67, "iao_charge_in_the_clean_stack": -1.02}], "new_bonds_angstrom": {"Ga2–O119": 2.09, "Ga9–O231": 2.27, "Ga10–O122": 1.99, "Ga20–O242": 1.87, "Ga20–N246": 1.93, "In24–O100": 2.11, "In26–O234": 2.46, "In29–O211": 2.17, "In30–O184": 2.19, "Zn41–O100": 1.99, "Zn41–O196": 2.14, "Zn49–O61": 1.98, "Zn49–O202": 2.03, "Zn51–O92": 2.09, "Zn53–O123": 2.12, "Zn54–O108": 2.08, "O100–N246": 1.41, "O226–N246": 1.44}, "broken_bonds_angstrom": {"Ga2–O100": 4.38, "Ga6–O81": 2.73, "Ga13–O100": 5.03, "Ga20–O100": 2.6, "Ga20–O226": 2.74, "In29–O119": 4.28, "In29–O122": 3.37, "In30–O176": 3.58, "In35–O119": 3.52, "Zn49–O100": 3.29, "Zn51–O122": 3.49, "Zn54–O61": 3.23, "Zn59–O117": 2.62}, "largest_move_of_a_host_atom_angstrom": {"within 5 Å": 2.76, "beyond": 1.35}, "localised_orbitals": [{"eV": 0.61, "spin": "both", "filling": 1.0, "share_on_the_near_atoms": 0.93, "largest_shares": {"N246": 0.43, "O100": 0.23, "O226": 0.1}}], "included_correction_for_periodic_images_eV": 0.65, "near_atoms_angstrom": {"O100": [-0.6, -0.86, -0.81], "In24": [-0.92, 1.09, -1.52], "Ga11": [1.82, 1.02, 0.59], "O205": [1.18, 1.51, -1.15], "O176": [1.22, -0.1, 1.9], "N246": [0.29, -1.75, -1.46], "Zn41": [-1.26, -1.92, 0.75], "O226": [0.64, -2.6, -0.35], "O209": [-1.68, 2.14, 0.21], "Si147": [-0.03, -0.19, 2.96], "O66": [-0.97, 1.12, 2.61], "Zn49": [2.37, -1.86, 0.22], "O85": [-2.88, -0.8, 0.55], "O223": [-0.77, -1.62, 2.59], "O61": [3.17, -0.06, 0.04], "O65": [1.72, 2.79, 1.2], "In36": [-2.92, 1.13, 1.56], "O108": [0.09, 0.41, -3.61], "Ga20": [-0.94, -2.73, -2.58], "O73": [-2.67, -2.62, -1.97], "O224": [3.32, -1.09, -3.1], "In26": [0.17, -4.67, 0.02], "O242": [-1.2, -2.24, -4.36], "O234": [-0.3, -4.46, -2.39], "Ga2": [-0.08, -0.94, -5.15], "Ga13": [2.69, -2.43, -4.27], "O102": [1.76, -1.14, -5.28], "O121": [3.06, -4.01, -3.22], "O181": [-0.73, 0.53, -6.05], "O74": [1.21, -3.82, -4.82], "O119": [-0.26, -2.2, -6.82], "O89": [4.29, -2.72, -5.29], "O204": [-2.9, 1.79, -7.81], "O201": [-0.01, 3.0, -8.06], "O115": [-2.29, 4.47, -7.72], "Ga6": [-1.8, 2.93, -8.87], "O198": [-1.46, 1.68, -10.29], "In23": [5.35, 1.87, -9.04], "O81": [-4.39, 3.37, -9.62], "O213": [-1.17, 4.53, -10.12], "Si156": [-4.92, 4.4, -10.72]}}, "higher_forms_without_the_electronic_search": {"HSE06": [{"eV_higher": 0.14, "net_spin_moment_mu_B": 0, "new_bonds_angstrom": {"Ga2–O119": 2.06, "Ga10–O122": 1.98, "Ga20–O242": 1.85, "Ga20–N246": 1.94, "In24–N246": 2.51, "In26–O234": 2.22, "In29–O211": 2.19, "Zn41–O196": 2.06, "Zn49–O61": 2.01, "Zn49–O202": 2.22, "Zn51–O92": 2.07, "Zn53–O123": 2.27, "Zn54–O100": 2.08, "Zn54–O108": 2.05, "O100–N246": 1.4, "O226–N246": 1.46}, "broken_bonds_angstrom": {"Ga2–O100": 3.44, "Ga6–O201": 2.78, "Ga10–O242": 2.34, "Ga12–O111": 2.88, "Ga13–O100": 2.85, "Ga20–O100": 2.7, "Ga20–O226": 2.67, "In22–O209": 2.65, "In26–O226": 2.56, "In29–O119": 4.16, "In29–O122": 3.26, "In31–O234": 2.89, "In35–O119": 3.46, "Zn50–O114": 2.68, "Zn51–O122": 3.58, "Zn54–O61": 3.34, "Zn54–O205": 2.79, "Zn59–O117": 2.48}}], "r²SCAN": [{"eV_higher": 0.08, "net_spin_moment_mu_B": 0, "new_bonds_angstrom": {"Ga2–O119": 2.07, "Ga9–O231": 2.23, "Ga10–O122": 2.01, "Ga20–N246": 1.94, "In24–O100": 2.11, "In26–O234": 2.43, "In29–O211": 2.19, "In30–O184": 2.2, "Zn41–O100": 2.0, "Zn41–O196": 2.12, "Zn49–O61": 1.98, "Zn49–O202": 2.03, "Zn51–O92": 2.11, "Zn53–O123": 2.13, "Zn54–O108": 2.09, "O100–N246": 1.43, "O226–N246": 1.47}, "broken_bonds_angstrom": {"Ga2–O100": 4.37, "Ga13–O100": 5.02, "Ga20–O100": 2.59, "Ga20–O226": 2.75, "In29–O119": 4.16, "In29–O122": 3.17, "In30–O176": 3.54, "In35–O119": 3.48, "Zn49–O100": 3.31, "Zn51–O122": 3.51, "Zn54–O61": 3.2}}, {"eV_higher": 0.28, "net_spin_moment_mu_B": 0, "new_bonds_angstrom": {"Ga2–O119": 2.06, "Ga9–O231": 2.29, "Ga10–O122": 2.0, "Ga20–N246": 1.96, "In24–O100": 2.15, "In29–O211": 2.19, "In30–O184": 2.22, "Zn41–O196": 2.05, "Zn41–N246": 1.99, "Zn49–O61": 1.97, "Zn49–O202": 2.07, "Zn51–O92": 2.11, "Zn53–O123": 2.11, "Zn54–O108": 2.08, "O100–N246": 1.39, "O226–N246": 1.45}, "broken_bonds_angstrom": {"Ga2–O100": 4.21, "Ga10–O242": 2.35, "Ga13–O100": 4.45, "Ga20–O100": 2.9, "Ga20–O226": 2.73, "In29–O119": 4.16, "In29–O122": 3.17, "In30–O176": 3.51, "In35–O119": 3.52, "Zn41–O226": 2.67, "Zn49–O100": 2.61, "Zn51–O122": 3.52, "Zn54–O61": 3.18}}, {"eV_higher": 0.37, "net_spin_moment_mu_B": 0, "new_bonds_angstrom": {"Ga2–O119": 2.06, "Ga9–O231": 2.28, "Ga10–O122": 2.0, "In26–O234": 2.38, "In26–N246": 2.44, "In29–O211": 2.18, "In30–O184": 2.22, "Zn41–O100": 1.97, "Zn41–O196": 2.03, "Zn49–O61": 1.97, "Zn49–O202": 2.06, "Zn49–N246": 1.97, "Zn51–O92": 2.09, "Zn53–O123": 2.1, "Zn54–O108": 2.07, "O100–N246": 1.47, "O226–N246": 1.44}, "broken_bonds_angstrom": {"Ga2–O100": 4.31, "Ga6–O81": 2.59, "Ga13–O100": 4.62, "In26–O226": 3.18, "In29–O119": 4.23, "In29–O122": 3.28, "In30–O176": 3.52, "In35–O119": 3.49, "Zn41–O226": 3.92, "Zn49–O100": 2.99, "Zn49–O226": 2.84, "Zn51–O122": 3.49, "Zn54–O61": 3.25, "Zn59–O117": 2.5}}, {"eV_higher": 0.54, "net_spin_moment_mu_B": 0, "new_bonds_angstrom": {"Ga2–O119": 2.07, "Ga9–O231": 2.3, "Ga10–O122": 2.01, "In24–O100": 2.21, "In29–O211": 2.17, "In30–O184": 2.22, "Zn41–O196": 2.12, "Zn41–N246": 1.98, "Zn49–O61": 1.99, "Zn49–O202": 2.07, "Zn49–N246": 2.02, "Zn51–O92": 2.08, "Zn53–O123": 2.16, "Zn54–O108": 2.04, "O100–N246": 1.45, "O226–N246": 1.44}, "broken_bonds_angstrom": {"Ga2–O100": 3.61, "Ga6–O81": 2.69, "Ga10–O242": 2.36, "Ga13–O100": 4.14, "In29–O119": 4.28, "In29–O122": 3.33, "In30–O176": 3.54, "In35–O119": 3.59, "Zn41–O226": 2.68, "Zn49–O100": 3.02, "Zn49–O226": 2.54, "Zn51–O122": 3.49, "Zn54–O61": 3.3, "Zn59–O117": 2.56}}, {"eV_higher": 0.58, "net_spin_moment_mu_B": 0, "new_bonds_angstrom": {"Ga2–O119": 2.04, "Ga9–O231": 2.23, "Ga10–O122": 1.99, "In24–O100": 2.22, "In26–O234": 2.26, "In29–O211": 2.19, "In32–O65": 2.21, "Zn41–O196": 2.02, "Zn49–O61": 2.02, "Zn49–O224": 2.05, "Zn49–N246": 1.92, "Zn51–O92": 2.05, "Zn53–O123": 2.21, "Zn54–O108": 1.94, "O100–N246": 1.46, "O226–N246": 1.39}, "broken_bonds_angstrom": {"Ga2–O100": 3.81, "Ga6–O201": 2.83, "Ga10–O242": 2.43, "Ga12–O111": 2.95, "Ga13–O100": 4.43, "Ga20–O226": 3.0, "In24–O108": 2.68, "In29–O119": 4.24, "In29–O122": 3.34, "In31–O234": 3.21, "In32–O237": 3.07, "In35–O119": 3.48, "Zn49–O100": 2.9, "Zn49–O226": 2.74, "Zn50–O114": 2.74, "Zn51–O122": 3.59, "Zn54–O61": 3.21, "Zn54–O224": 2.57, "Zn59–O117": 2.51}}, {"eV_higher": 0.67, "net_spin_moment_mu_B": 2, "new_bonds_angstrom": {"Ga9–O231": 2.14, "Ga11–O194": 1.95, "In24–N246": 2.21, "In26–O234": 2.35, "In30–O184": 2.17, "Zn41–O196": 2.1, "Zn49–O61": 2.1, "Zn49–O202": 2.12, "Zn53–O123": 2.14, "Zn54–O108": 2.25, "O205–N246": 1.25}, "broken_bonds_angstrom": {"Ga11–O205": 3.1, "Ga20–O242": 2.72, "In24–O205": 2.76, "In25–O184": 2.69, "In30–O176": 3.2, "Zn49–O100": 3.42, "Zn54–O61": 3.74, "Zn56–O194": 2.5}}, {"eV_higher": 0.72, "net_spin_moment_mu_B": 0, "new_bonds_angstrom": {"Ga2–O119": 2.1, "Ga10–O122": 2.02, "In29–O211": 2.2, "Zn41–O196": 2.06, "Zn49–O61": 1.94, "Zn49–O224": 2.28, "Zn49–N246": 1.94, "Zn51–O92": 2.14, "Zn53–O123": 2.26, "Zn54–O102": 2.25, "Zn54–O108": 2.0, "O100–N246": 1.44, "O226–N246": 1.47}, "broken_bonds_angstrom": {"Ga2–O100": 2.77, "Ga13–O100": 2.54, "Ga20–O226": 2.3, "In22–O209": 2.72, "In29–O119": 4.15, "In29–O122": 3.01, "In34–O185": 2.59, "In35–O119": 3.3, "Zn49–O100": 2.6, "Zn49–O226": 2.86, "Zn50–O114": 2.56, "Zn51–O122": 3.47, "Zn54–O61": 3.66, "Zn54–O205": 3.08}}, {"eV_higher": 0.81, "net_spin_moment_mu_B": 0, "new_bonds_angstrom": {"Ga3–O119": 2.28, "In26–O234": 2.49, "In29–O211": 2.19, "Zn41–O196": 2.04, "Zn49–O61": 1.97, "Zn49–O224": 2.22, "Zn49–N246": 1.96, "Zn53–O123": 2.27, "Zn54–O108": 2.09, "O100–N246": 1.47, "O226–N246": 1.46}, "broken_bonds_angstrom": {"Ga13–O100": 2.59, "In29–O119": 3.95, "In29–O122": 3.27, "Zn49–O100": 2.66, "Zn49–O226": 2.83, "Zn54–O61": 3.04, "Zn60–O62": 2.6}}, {"eV_higher": 1.07, "net_spin_moment_mu_B": 2, "new_bonds_angstrom": {"Ga9–O231": 2.19, "In26–O234": 2.38, "In28–O212": 2.4, "Zn41–O196": 1.97, "Zn49–O61": 1.99, "Zn49–O224": 2.05, "Zn49–N246": 1.96, "Zn53–O123": 2.13, "Zn54–O108": 2.09, "O226–N246": 1.26}, "broken_bonds_angstrom": {"Ga20–O226": 2.45, "Zn44–O89": 2.86, "Zn49–O100": 2.68, "Zn49–O226": 2.85, "Zn54–O61": 2.99, "Zn60–O62": 2.58}}, {"eV_higher": 1.26, "net_spin_moment_mu_B": 2, "new_bonds_angstrom": {"Ga9–O231": 2.09, "Ga11–O194": 2.05, "In24–N246": 2.23, "In26–O234": 2.4, "Zn41–O196": 2.11, "O205–N246": 1.26}, "broken_bonds_angstrom": {"Ga11–O205": 2.99, "In24–O205": 2.65, "Zn48–O231": 2.32, "Zn56–O194": 2.49, "Zn60–O62": 2.77}}, {"eV_higher": 1.82, "net_spin_moment_mu_B": 0, "new_bonds_angstrom": {"Ga9–O231": 2.01, "Ga11–N246": 2.04, "In24–N246": 2.2, "In26–O234": 2.4, "Zn41–O196": 2.11, "Zn48–O114": 2.16, "O205–N246": 1.24}, "broken_bonds_angstrom": {"Ga11–O205": 2.68, "In24–O205": 2.56, "Zn48–O231": 2.97, "Zn54–O205": 2.62, "Zn60–O62": 2.94}}]}}, {"charge": "+2", "formation_energy_eV": {"HSE06": 1.27, "HISS": 0.47, "r²SCAN": 3.18}, "in_HSE06": {"net_spin_moment_mu_B": 1, "atoms": [{"atom": "N246", "bonds_angstrom": {"O205": 1.343, "Ga11": 1.962, "In24": 2.105}, "bond_angles_degrees": [100.8, 101.6, 149.5], "iao_charge": -0.28}, {"atom": "Ga11", "bonds_angstrom": {"O176": 1.797, "O61": 1.822, "O65": 1.867, "N246": 1.962}, "bond_angles_degrees": [91.9, 93.3, 99.7, 117.4, 122.6, 128.3], "iao_charge": 1.05, "iao_charge_in_the_clean_stack": 1.05}, {"atom": "O205", "bonds_angstrom": {"N246": 1.343, "Zn54": 2.046, "In32": 2.206}, "bond_angles_degrees": [116.0, 116.7, 127.2], "iao_charge": -0.52, "iao_charge_in_the_clean_stack": -0.92}, {"atom": "In24", "bonds_angstrom": {"O208": 2.026, "O114": 2.064, "N246": 2.105, "O209": 2.167, "O108": 2.313}, "iao_charge": 1.16, "iao_charge_in_the_clean_stack": 1.21}, {"atom": "In25", "bonds_angstrom": {"O83": 2.042, "O188": 2.085, "O203": 2.113, "O202": 2.126, "O123": 2.179}, "iao_charge": 1.18, "iao_charge_in_the_clean_stack": 1.19}, {"atom": "O184", "bonds_angstrom": {"Si151": 1.656, "Zn52": 1.955, "In30": 2.238}, "bond_angles_degrees": [109.2, 116.9, 129.8], "iao_charge": -0.98, "iao_charge_in_the_clean_stack": -1.01}, {"atom": "In30", "bonds_angstrom": {"O107": 1.963, "O127": 2.047, "O123": 2.217, "O184": 2.238, "O202": 2.421}, "iao_charge": 1.32, "iao_charge_in_the_clean_stack": 1.3}, {"atom": "O176", "bonds_angstrom": {"Si147": 1.634, "Ga11": 1.797}, "bond_angles_degrees": [125.1], "iao_charge": -0.88, "iao_charge_in_the_clean_stack": -0.86}], "new_bonds_angstrom": {"Ga9–O231": 2.16, "Ga11–N246": 1.96, "In24–N246": 2.1, "In26–O234": 2.39, "In30–O184": 2.24, "Zn41–O196": 2.12, "Zn49–O61": 2.07, "Zn49–O202": 2.11, "Zn53–O123": 2.17, "Zn54–O108": 2.25, "O205–N246": 1.34}, "broken_bonds_angstrom": {"Ga11–O205": 2.59, "In24–O205": 2.7, "In25–O184": 2.66, "In30–O176": 3.07, "Zn49–O100": 3.33, "Zn54–O61": 3.46}, "largest_move_of_a_host_atom_angstrom": {"within 5 Å": 1.08, "beyond": 0.97}, "hirshfeld_spins": {"N246": 0.65, "O205": 0.2}, "hyperfine_couplings_MHz": [{"atom": "In32", "isotope": "In-115", "isotropic": 206.9, "principal_values": [196.1, 196.8, 227.9]}, {"atom": "N246", "isotope": "N-14", "isotropic": 36.7, "principal_values": [-3.0, 0.2, 113.0]}, {"atom": "O205", "isotope": "O-17", "isotropic": -18.5, "principal_values": [-90.0, 15.6, 18.7]}, {"atom": "Ga11", "isotope": "Ga-69", "isotropic": -78.1, "principal_values": [-82.3, -77.8, -74.3]}], "localised_orbitals": [{"eV": -0.32, "spin": "up", "filling": 1.0, "share_on_the_near_atoms": 0.83, "largest_shares": {"O205": 0.31, "N246": 0.26, "O209": 0.07}}, {"eV": -0.08, "spin": "down", "filling": 1.0, "share_on_the_near_atoms": 0.9, "largest_shares": {"O205": 0.34, "N246": 0.3, "In24": 0.05}}, {"eV": 2.91, "spin": "down", "filling": 0.0, "share_on_the_near_atoms": 0.93, "largest_shares": {"N246": 0.57, "O205": 0.16}}], "included_correction_for_periodic_images_eV": 0.21, "near_atoms_angstrom": {"N246": [0.71, 0.92, -0.61], "In24": [-1.19, 1.17, -1.49], "Ga11": [1.83, 0.86, 1.0], "Zn41": [-1.22, -2.05, 0.83], "O226": [0.24, -2.51, -0.39], "O205": [1.47, 1.63, -1.45], "O176": [1.37, -0.3, 2.29], "O85": [-2.66, -0.81, 0.48], "O209": [-1.78, 2.25, 0.3], "O66": [-0.88, 1.04, 2.54], "Zn49": [2.14, -1.94, -0.06], "O61": [3.11, -0.12, 0.15], "Si147": [-0.05, -0.28, 3.1], "O223": [-0.8, -1.69, 2.69], "O65": [1.76, 2.71, 1.23], "In36": [-2.9, 1.11, 1.6], "O108": [-0.04, 0.65, -3.43], "O208": [-2.93, 0.35, -2.12], "Zn54": [2.18, 0.64, -3.1], "O114": [-1.52, 2.89, -2.59], "In32": [1.74, 3.76, -0.96], "O202": [2.74, -3.21, 1.53], "O203": [3.67, -2.71, -0.95], "In30": [3.61, -2.03, 3.46], "O83": [-4.25, -3.32, 0.54], "O123": [4.97, -1.44, 1.81], "O127": [2.17, -3.39, 3.98], "O107": [3.28, -0.53, 4.68], "In25": [4.72, -3.34, 0.77], "Si151": [-4.54, -3.25, 4.23], "O188": [4.67, -5.25, -0.08], "O184": [5.11, -3.69, 3.38], "Zn52": [4.85, 5.39, 3.08]}}, "change of HSE06's formation energy in a cell of twice the area, eV": 0.11, "higher_forms_without_the_electronic_search": {"HSE06": [{"eV_higher": 0.25, "net_spin_moment_mu_B": 1, "new_bonds_angstrom": {"Ga9–O231": 2.14, "Ga11–N246": 1.94, "In24–N246": 2.1, "Zn41–O196": 2.12, "O205–N246": 1.35}, "broken_bonds_angstrom": {"Ga11–O205": 2.61, "In24–O205": 2.61, "Zn60–O62": 2.6}}], "r²SCAN": [{"eV_higher": 0.17, "net_spin_moment_mu_B": 1, "new_bonds_angstrom": {"Ga9–O231": 2.13, "Ga11–N246": 1.94, "In24–N246": 2.1, "In26–O234": 2.44, "Zn41–O196": 2.11, "O205–N246": 1.37}, "broken_bonds_angstrom": {"Ga11–O205": 2.63, "In24–O205": 2.61, "Zn60–O62": 2.52}}, {"eV_higher": 0.37, "net_spin_moment_mu_B": 1, "new_bonds_angstrom": {"Ga9–O231": 2.28, "In24–N246": 2.49, "In26–O234": 2.36, "Zn41–O196": 2.0, "Zn49–O61": 2.03, "Zn49–O224": 2.2, "Zn49–N246": 1.97, "Zn53–O123": 2.18, "Zn54–O108": 2.09, "O226–N246": 1.4}, "broken_bonds_angstrom": {"Zn44–O89": 2.77, "Zn49–O100": 2.72, "Zn49–O226": 2.73, "Zn54–O61": 3.0}}, {"eV_higher": 1.6, "net_spin_moment_mu_B": 1, "new_bonds_angstrom": {"Ga9–O231": 2.25, "Ga11–N246": 1.97, "In24–N246": 2.15, "In26–O234": 2.42, "Zn41–N246": 2.07, "Zn49–O61": 2.13}, "broken_bonds_angstrom": {"Zn54–O61": 2.76}}]}}, {"charge": "+1", "formation_energy_eV": {"HSE06": 2.34, "HISS": 1.98, "r²SCAN": 3.35}, "in_HSE06": {"net_spin_moment_mu_B": 0, "atoms": [{"atom": "N246", "bonds_angstrom": {"O176": 1.471, "Ga11": 1.881, "Zn41": 2.002, "Zn49": 2.011}, "bond_angles_degrees": [89.0, 104.2, 106.6, 108.0, 114.7, 133.7], "iao_charge": -0.86}, {"atom": "Ga11", "bonds_angstrom": {"O61": 1.836, "O65": 1.857, "O205": 1.877, "N246": 1.881}, "bond_angles_degrees": [91.7, 96.9, 105.6, 112.5, 120.0, 125.2], "iao_charge": 1.01, "iao_charge_in_the_clean_stack": 1.05}, {"atom": "O176", "bonds_angstrom": {"N246": 1.471, "Si147": 1.722, "In30": 2.3}, "bond_angles_degrees": [108.6, 115.4, 124.4], "iao_charge": -0.54, "iao_charge_in_the_clean_stack": -0.86}, {"atom": "In28", "bonds_angstrom": {"O131": 1.978, "O196": 2.132, "O136": 2.14, "O207": 2.173, "O212": 2.352}, "iao_charge": 1.3, "iao_charge_in_the_clean_stack": 1.3}, {"atom": "O223", "bonds_angstrom": {"Si147": 1.629, "Zn41": 1.978}, "bond_angles_degrees": [96.9], "iao_charge": -1.08, "iao_charge_in_the_clean_stack": -1.01}, {"atom": "Zn49", "bonds_angstrom": {"O203": 1.911, "N246": 2.011, "O202": 2.036, "O226": 2.084}, "bond_angles_degrees": [84.1, 87.7, 106.8, 108.1, 124.1, 141.8], "iao_charge": 1.5, "iao_charge_in_the_clean_stack": 1.52}, {"atom": "O100", "bonds_angstrom": {"Ga20": 1.828, "Ga2": 1.969, "Ga13": 2.006}, "bond_angles_degrees": [94.1, 105.7, 139.0], "iao_charge": -0.81, "iao_charge_in_the_clean_stack": -0.9}], "new_bonds_angstrom": {"Ga11–N246": 1.88, "In28–O212": 2.35, "Zn41–N246": 2.0, "Zn49–O202": 2.04, "Zn49–N246": 2.01, "O176–N246": 1.47}, "broken_bonds_angstrom": {"Ga11–O176": 2.7, "In28–O223": 2.69, "Zn49–O100": 3.39}, "largest_move_of_a_host_atom_angstrom": {"within 5 Å": 1.19, "beyond": 0.54}, "localised_orbitals": [{"eV": -0.21, "spin": "both", "filling": 1.0, "share_on_the_near_atoms": 0.77, "largest_shares": {"N246": 0.28, "O176": 0.13, "Zn41": 0.08, "O61": 0.07}}, {"eV": -0.18, "spin": "both", "filling": 1.0, "share_on_the_near_atoms": 0.78, "largest_shares": {"N246": 0.34, "O176": 0.16, "O127": 0.08, "Zn49": 0.07}}], "included_correction_for_periodic_images_eV": 0.06, "near_atoms_angstrom": {"N246": [1.19, -0.46, 1.0], "Zn41": [-0.58, -1.36, 0.76], "In24": [-0.97, 1.34, -1.52], "Ga11": [1.94, 1.13, 0.32], "O205": [1.13, 1.68, -1.28], "O85": [-2.4, -0.75, 0.45], "O226": [0.16, -2.65, -0.48], "O209": [-1.64, 2.22, 0.31], "O176": [1.38, -0.42, 2.46], "Zn49": [2.07, -2.01, 0.08], "O66": [-0.88, 1.06, 2.63], "Si147": [-0.16, -0.28, 3.21], "O223": [-0.92, -1.63, 2.69], "O108": [-0.26, 0.63, -3.38], "O65": [1.73, 2.73, 1.24], "In36": [-2.92, 1.11, 1.53], "Ga20": [-0.58, -2.68, -2.25], "O61": [3.46, 0.61, -0.56], "O100": [0.8, -1.8, -3.06], "O203": [3.68, -2.51, -0.83], "O202": [2.72, -3.31, 1.51], "Ga2": [0.0, -0.79, -4.55], "In30": [3.11, -1.71, 3.26], "O196": [-1.78, -4.36, 1.08], "O136": [0.57, -4.67, 2.14], "Ga13": [2.49, -2.22, -4.06], "In28": [-1.27, -4.26, 3.15], "O212": [-1.7, 4.43, 2.97], "O207": [-3.18, -3.25, 3.36], "O131": [-0.89, -3.95, 5.06]}}, "change of HSE06's formation energy in a cell of twice the area, eV": 0.01, "higher_forms_without_the_electronic_search": {"r²SCAN": [{"eV_higher": 0.57, "net_spin_moment_mu_B": 0, "new_bonds_angstrom": {"Ga11–N246": 1.92, "In24–N246": 2.1, "Zn41–O196": 2.13, "Zn49–N246": 2.13, "Zn54–O108": 2.19, "O205–N246": 1.55}, "broken_bonds_angstrom": {"Ga11–O205": 2.53, "In24–O205": 2.52, "Zn54–O61": 3.32}}, {"eV_higher": 1.02, "net_spin_moment_mu_B": 2, "new_bonds_angstrom": {"Ga9–O231": 2.18, "Ga11–N246": 1.98, "In24–N246": 2.17, "In26–O234": 2.45, "Zn41–N246": 2.15, "Zn49–O61": 2.06, "Zn49–O202": 2.14}, "broken_bonds_angstrom": {"Zn49–O100": 3.08, "Zn54–O61": 2.88}}, {"eV_higher": 1.31, "net_spin_moment_mu_B": 0, "new_bonds_angstrom": {"In24–N246": 2.37, "In26–O234": 2.42, "In28–O212": 2.36, "Zn41–N246": 1.92, "Zn49–O61": 2.08, "Zn49–O224": 2.24, "Zn49–N246": 1.94, "Zn54–O108": 2.07, "O226–N246": 1.59}, "broken_bonds_angstrom": {"In28–O223": 2.75, "Zn44–O89": 2.58, "Zn49–O100": 2.69, "Zn49–O226": 2.73, "Zn54–O61": 2.94}}]}}, {"charge": "0", "formation_energy_eV": {"HSE06": 4.88, "HISS": 5.01, "r²SCAN": 4.75}, "in_HSE06": {"net_spin_moment_mu_B": 1, "atoms": [{"atom": "N246", "bonds_angstrom": {"Ga11": 1.909, "Zn41": 1.927, "In24": 2.09}, "bond_angles_degrees": [104.9, 124.8, 129.9], "iao_charge": -0.84}, {"atom": "Zn49", "bonds_angstrom": {"O203": 1.91, "O226": 1.992, "O61": 2.074, "O202": 2.121}, "bond_angles_degrees": [82.5, 89.8, 95.2, 113.0, 129.0, 135.5], "iao_charge": 1.53, "iao_charge_in_the_clean_stack": 1.52}, {"atom": "O100", "bonds_angstrom": {"Ga20": 1.824, "Ga2": 1.99, "Ga13": 2.017}, "bond_angles_degrees": [93.4, 107.7, 139.6], "iao_charge": -0.82, "iao_charge_in_the_clean_stack": -0.9}, {"atom": "Zn54", "bonds_angstrom": {"O205": 1.949, "O224": 2.026, "O62": 2.042}, "bond_angles_degrees": [103.3, 104.4, 145.2], "iao_charge": 1.52, "iao_charge_in_the_clean_stack": 1.52}, {"atom": "O61", "bonds_angstrom": {"Ga11": 1.838, "Ga14": 1.867, "Zn49": 2.074}, "bond_angles_degrees": [102.0, 117.1, 127.8], "iao_charge": -0.91, "iao_charge_in_the_clean_stack": -0.92}], "new_bonds_angstrom": {"Ga9–O231": 2.23, "Ga11–N246": 1.91, "In24–N246": 2.09, "Zn41–N246": 1.93, "Zn49–O61": 2.07, "Zn49–O202": 2.12}, "broken_bonds_angstrom": {"Zn49–O100": 3.13, "Zn54–O61": 2.89}, "largest_move_of_a_host_atom_angstrom": {"within 5 Å": 0.95, "beyond": 0.46}, "hirshfeld_spins": {"N246": 0.79}, "hyperfine_couplings_MHz": [{"atom": "In24", "isotope": "In-115", "isotropic": -295.0, "principal_values": [-302.4, -294.8, -287.8]}, {"atom": "Ga11", "isotope": "Ga-69", "isotropic": -141.6, "principal_values": [-146.0, -144.6, -134.2]}, {"atom": "N246", "isotope": "N-14", "isotropic": 27.9, "principal_values": [-12.6, -11.7, 107.8]}, {"atom": "Zn41", "isotope": "Zn-67", "isotropic": -25.2, "principal_values": [-27.8, -26.2, -21.6]}], "localised_orbitals": [{"eV": 0.24, "spin": "up", "filling": 1.0, "share_on_the_near_atoms": 0.72, "largest_shares": {"N246": 0.3, "O205": 0.14, "Zn41": 0.07, "O209": 0.06}}, {"eV": 0.51, "spin": "down", "filling": 1.0, "share_on_the_near_atoms": 0.83, "largest_shares": {"N246": 0.38, "O205": 0.14, "Zn41": 0.09, "O209": 0.07}}, {"eV": 3.43, "spin": "down", "filling": 0.0, "share_on_the_near_atoms": 0.78, "largest_shares": {"N246": 0.55}}], "included_correction_for_periodic_images_eV": 0.0, "near_atoms_angstrom": {"N246": [0.0, 0.0, 0.0], "Ga11": [1.61, 0.89, 0.52], "Zn41": [-0.85, -1.56, 0.75], "In24": [-0.85, 1.24, -1.45], "O205": [1.37, 1.74, -1.36], "O226": [0.26, -2.71, -0.43], "O176": [1.49, -0.21, 2.35], "O85": [-2.7, -0.84, 0.53], "O209": [-1.75, 2.26, 0.34], "O66": [-0.87, 1.01, 2.59], "Zn49": [2.12, -2.02, -0.22], "O61": [3.0, -0.15, -0.08], "Si147": [0.03, -0.25, 3.11], "O223": [-0.69, -1.68, 2.69], "O65": [1.67, 2.63, 1.24], "In36": [-2.91, 1.07, 1.58], "O108": [-0.03, 0.67, -3.43], "Ga20": [-0.56, -2.68, -2.18], "O100": [0.79, -1.81, -3.05], "Zn54": [2.33, 0.76, -2.75], "O202": [2.6, -3.28, 1.42], "Ga2": [-0.01, -0.81, -4.56], "O203": [3.75, -2.73, -0.91], "O224": [3.47, -0.87, -3.14], "Ga14": [4.79, -0.09, 0.45], "Ga13": [2.48, -2.23, -4.06], "O62": [3.12, 2.23, -3.91]}}, "change of HSE06's formation energy in a cell of twice the area, eV": 0.03, "higher_forms_without_the_electronic_search": {"r²SCAN": [{"eV_higher": 0.04, "net_spin_moment_mu_B": 1, "new_bonds_angstrom": {"Ga9–O231": 2.22, "Ga11–N246": 1.91, "In24–N246": 2.1, "Zn41–N246": 1.92, "Zn49–O61": 2.06, "Zn49–O202": 2.14}, "broken_bonds_angstrom": {"Ga20–O242": 2.7, "Zn49–O100": 3.1, "Zn54–O61": 2.89}}]}}, {"charge": "−1", "formation_energy_eV": {"HSE06": 6.68, "HISS": 7.35, "r²SCAN": 5.85}, "in_HSE06": {"net_spin_moment_mu_B": 0, "atoms": [{"atom": "N246", "bonds_angstrom": {"Ga11": 1.87, "Zn41": 1.903, "Zn49": 1.978, "In24": 2.128}, "bond_angles_degrees": [95.7, 100.4, 100.5, 109.8, 126.1, 127.0], "iao_charge": -1.3}], "new_bonds_angstrom": {"Ga11–N246": 1.87, "In24–N246": 2.13, "Zn41–N246": 1.9, "Zn49–N246": 1.98}, "largest_move_of_a_host_atom_angstrom": {"within 5 Å": 0.23, "beyond": 0.15}, "localised_orbitals": [{"eV": 0.52, "spin": "both", "filling": 1.0, "share_on_the_near_atoms": 0.82, "largest_shares": {"N246": 0.33, "O61": 0.12, "O205": 0.08}}, {"eV": 0.73, "spin": "both", "filling": 1.0, "share_on_the_near_atoms": 0.89, "largest_shares": {"N246": 0.44, "Zn49": 0.09, "O205": 0.08, "O226": 0.07}}, {"eV": 1.14, "spin": "both", "filling": 1.0, "share_on_the_near_atoms": 0.9, "largest_shares": {"N246": 0.48, "O205": 0.11, "Zn41": 0.11}}], "included_correction_for_periodic_images_eV": 0.1, "near_atoms_angstrom": {"N246": [0.44, -0.22, -0.28], "Zn41": [-0.67, -1.41, 0.71], "In24": [-0.76, 1.13, -1.41], "Ga11": [1.7, 0.97, 0.44], "Zn49": [1.64, -1.63, -0.99], "O205": [1.29, 1.93, -1.43], "O85": [-2.59, -0.85, 0.52], "O176": [1.5, -0.07, 2.35], "O209": [-1.72, 2.21, 0.29], "O226": [-0.08, -2.83, -0.56], "O66": [-0.91, 1.06, 2.6], "Si147": [0.03, -0.17, 3.1], "O223": [-0.64, -1.62, 2.66], "O61": [3.31, 0.55, -0.41], "O65": [1.65, 2.7, 1.24], "O108": [-0.13, 0.59, -3.42], "In36": [-2.95, 1.09, 1.55]}}, "change of HSE06's formation energy in a cell of twice the area, eV": -0.01}], "charges_tried_and_not_held": {"HSE06": {"+6": "the charge or a change of bonds went elsewhere in the stack"}}, "agreement_of_the_functionals": {"formation_energies_of_one_sign": "4 of 7"}, "run_times": ["r²SCAN relaxation in our DFT code, 60 runs (245 atoms): 102 to 1,642 s each on 16 vCPUs (AMD EPYC, Intel Xeon).", "search of the defect's forms with the learned potential PET-MAD, 2 runs (245 atoms): 150 to 331 s each on 16 vCPUs (AMD EPYC, Intel Xeon).", "r²SCAN single point with a search for lower states in our DFT code, 11 runs (245 atoms): 126 to 321 s each on 16 vCPUs (AMD EPYC).", "r²SCAN rough single points on the proposed forms in our DFT code, 6 runs (245 atoms): 48 to 242 s each on 16 vCPUs (AMD EPYC, Intel Xeon).", "relaxations with a learned potential, and not DFT, 13 runs (245 atoms): 8 to 20 s each on one shared H100.", "HSE06 relaxation in our DFT code, 10 runs (245 atoms): 22 to 41 s each on one H200.", "HSE06 single point with a search for lower states in our DFT code, 4 runs (245 atoms): 36 to 43 s each on one H200.", "HSE06 relaxation in our DFT code, 11 runs (245 to 490 atoms): 21 to 104 s each on one H100.", "HSE06 relaxation in our DFT code, 2 runs (245 atoms): 1,102 to 1,334 s each on 16 vCPUs (AMD EPYC).", "HSE06 single point with a search for lower states in our DFT code, 14 runs (245 atoms): 38 to 223 s each on one H100.", "r²SCAN single point with a search for lower states in our DFT code (245 atoms): 12 s on one H100.", "HISS single point with a search for lower states in our DFT code, 3 runs (245 atoms): 51 to 59 s each on one H100.", "HISS single point with a search for lower states in our DFT code, 5 runs (245 atoms): 53 to 66 s each on one H200.", "TASK single point with a search for lower states in our DFT code, 2 runs (245 atoms): 13 to 15 s each on one H100.", "TASK single point with a search for lower states in our DFT code, 6 runs (245 atoms): 119 to 310 s each on 16 vCPUs (AMD EPYC).", "r²SCAN relaxation in our DFT code (245 atoms): 16 s on one H100.", "HSE06 relaxation in our DFT code (490 atoms): 2,478 s on 60 vCPUs (AMD EPYC)."]}